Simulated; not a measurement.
{"formula": "LaSnSbO6", "space_group": "P312", "property": "band gap's change with temperature", "method": {"name": "the non-adiabatic theory of Allen, Heine and Cardona, with r²SCAN's electrons and harmonic phonons from displaced atoms in a supercell, and a learned potential's thermal expansion", "program": "VASP 6.6.1, with our DFT code for the Born charges, the electronic permittivity and the expansion's effect on the gap; UPET 0.3.1 for the learned potentials; phonopy 4.13.0 to test the phonons; and our own scripts for the force constants, the longest polar waves, Fröhlich's estimate and the expansion", "known_error": "In our tests on tetrahedral group IV, III–V and II–VI semiconductors, 12 slopes near 300 K were typically 12% off measurement, mostly too gentle, and 15 zero-point shifts 40% off (most against the values in Miglio et al., arXiv:2011.12765), mostly too large in size, but other crystals may err far more: in LiH the method missed nearly all of the gap's measured fall from 0 to 300 K."}, "notes": ["Each shift, and each change of the cell, is from the static crystal, whose atoms are at rest. A band edge's shift is positive upward in energy. The edges' wave vectors are the ground state's, and a real or warm crystal may order its valleys otherwise. Excitons, spin–orbit coupling and the phonons' anharmonicity are left out.", "The thermal expansion is by the quasi-harmonic approximation to first order, in the learned potential PET-MAD, on a structure that the potential relaxed and DFT didn't. Its strains are put on the cell that is given, and DFT gives their effect on the gap.", "Such potentials' expansions are typically 10 to 20% off measurement, and sometimes far more, and they often err on which axis expands more.", "The phonons were calculated in one supercell, of 54 atoms and with one wave vector for its electrons, and interpolated to a mesh of 14×14×16, with a correction for longer polar waves.", "A broadening of the levels by 20 meV leaves the polar phonons' part of the slope unsure by about 20%, and usually too steep.", "The interpolation has the atoms' dipoles but not their quadrupoles, which overstates the piezoelectric coupling to sound, and can steepen the gap's fall by a few hundredths of a meV/K.", "r²SCAN puts the empty f bands of La too low, so its conduction edge may have more f character than the real one, and shift differently.", "With Sb, spin–orbit coupling can change an edge and its shift.", "The real gap of some compounds of divalent Sn widens with warming. If this is such a crystal, even the slope's sign may be wrong. After our tests, and with our DFT code, this method gave PbTe +0.03 meV/K in all and −0.08 at a fixed lattice, against a measured +0.3 to +0.5 (quoted in arXiv:1809.02643).", "Fröhlich's binding, αħω, is what the field of the polar phonons alone would give a carrier at its band edge, and is only for comparison. Its mass is the square of the mean of √m over directions and over the edge's bands, a polar phonon's energy from the edge.", "A band edge's k is in the reciprocal vectors of the cell that is given.", "The gap at 300 K is the ground state's gap without spin–orbit coupling plus the shift, so it has that gap's error.", "The remaining notes are on the crystal's structure and ground state.", "The gap in r²SCAN is typically 20 to 30% too narrow, by our tests."], "caution": "Some of these results are doubtful; see the notes after them.", "values": {"slope_at_300_K_meV_per_K": -1.15, "zero_point_shift_meV": -607, "shift_at_300_K_meV": -812, "change_from_0_to_300_K_meV": -205, "band_gap_at_300_K_in_r²SCAN_eV": 3.19, "by_vibrations_at_a_fixed_lattice": {"slope_at_300_K_meV_per_K": -1.04, "zero_point_shift_meV": -559, "shift_at_300_K_meV": -747}, "by_thermal_expansion": {"slope_at_300_K_meV_per_K": -0.11, "zero_point_shift_meV": -48, "shift_at_300_K_meV": -65}, "valence_edge_at_a_fixed_lattice": {"at": "a point near k = (0.34, 0.31, 0.23)", "slope_at_300_K_meV_per_K": 0.66, "zero_point_shift_meV": 357, "shift_at_300_K_meV": 483}, "conduction_edge_at_a_fixed_lattice": {"at": "Γ", "slope_at_300_K_meV_per_K": -0.38, "zero_point_shift_meV": -202, "shift_at_300_K_meV": -265}, "frohlich_coupling": {"hole": 6.8, "electron": 2.2}, "frohlich_binding_meV": {"hole": 391, "electron": 124}, "frohlich_mass_m_e": {"hole": 4.7, "electron": 0.47}, "mean_electronic_permittivity": 3.7, "mean_static_permittivity": 13.4, "mean_polar_phonon_meV": 57, "mean_phonon_meV": 45, "rms_displacement_along_one_axis_pm": {"O": {"0 K": 5.6, "300 K": 8.6}, "Sn": {"0 K": 3.1, "300 K": 6.7}, "Sb": {"0 K": 3.0, "300 K": 6.4}, "La": {"0 K": 3.5, "300 K": 7.8}}, "volume_change_in_a_learned_potential_percent": {"0 K": 0.43, "300 K": 0.48}, "axes_change_at_300_K_in_a_learned_potential_percent": {"a": 0.32, "c": -0.15}}, "structure": {"cell": {"a": 5.343, "c": 5.206}, "sites": [["La", "1a", 0, 0, 0], ["Sn", "1d", "1/3", "2/3", 0.5], ["Sb", "1f", "2/3", "1/3", 0.5], ["O", "6l", 0.3731, 0.0105, 0.2858]], "relaxed_in": "r²SCAN", "starting_structure": "a calculated one, made by putting other elements into a structure from the Materials Project or the Crystallography Open Database and relaxing it with the learned potential PET-OMat"}, "ground_state": {"method": "r²SCAN", "program": "our DFT code", "energy_above_hull_meV_per_atom": 0, "band_gap_eV": 4.0, "band_gap_with_spin_orbit_eV": 4.0, "magnetic_order": "none"}, "notes_on_the_results": {"notes": ["A second learned potential, PET-OMat, gives its own expansion, likewise of a structure that it relaxed, which moves the gap by −48 meV at 0 K and −60 meV at 300 K, with a slope of −0.097 meV/K.", "Halving that mesh moves the shifts at 0 and 300 K by 22 and 13 meV, and the slope by 0.05 meV/K.", "Another valley lies close to the valence edge, and may shift differently.", "A hole couples so strongly that it may well trap itself, which this theory leaves out.", "The valence edge's shift was taken 0.11 Å⁻¹ from it, at the nearest point that the sums' meshes hold, which makes it less sure.", "In VASP's runs for the vibrations, the gap between the wave vectors of the ground state's edges is 3.96 eV before any shift."]}, "run_times": {"this_property": ["Our DFT code, r²SCAN single point, 8 runs (9 atoms): from 6 s (81 k-points) to 11 s (7×7×7 k-mesh) on 4 vCPUs (AMD EPYC), summing to 78 s.", "Our DFT code, r²SCAN DFPT permittivity and Born charges with their ground state (9 atoms, 81 k-points, further k-points of its own for the field's response): 31 s on 4 vCPUs (Intel Xeon Platinum 8259CL).", "The learned potential PET-MAD, relaxation, and quasi-harmonic phonons in supercells (9-atom unit cell): 2.0 min on 4 vCPUs (Intel Xeon).", "Our DFT code, r²SCAN single point with band energies, 9 runs (9 atoms, 81 k-points): from 8 s (bands at 40 k-points) to 9 s (bands at 12 k-points) on 4 vCPUs (AMD EPYC), summing to 80 s.", "The learned potential PET-OMat, relaxation, and quasi-harmonic phonons in supercells (9-atom unit cell): 1.7 min on 4 vCPUs (Intel Xeon)."]}}